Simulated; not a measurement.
{"formula": "V5Ir2Pt4", "space_group": "Pbam", "property": "Bader charges", "method": {"name": "r²SCAN, with Bader's analysis of the density", "program": "our DFT code", "known_error": "In our tests on over 100 crystals, our DFT code's and VASP's mean charges of an element differed by 0.01 e in the median, and by about 0.3 e at most, in perchlorates, where our DFT code's match a calculation with all the electrons."}, "notes": ["Sites are numbered by element in the order of the structure's list, and are given only where an element's atoms differ by 0.05 e or more.", "A Bader charge is not an oxidation state: in a salt it's usually smaller, and in an alloy it also counts how the atoms share the space.", "Our own script averages the atoms' charges, and gives any maximum of the density on a bond between two like atoms of a non-metal or metalloid to those atoms.", "Electrons between the atoms, as in an electride, count as an atom's unless the density has a maximum there.", "The values leave out spin–orbit coupling.", "The remaining notes are on the crystal's structure and ground state.", "r²SCAN can give a metal moments that are too large, or that the real one lacks, and can choose the wrong order."], "structure": {"cell": {"a": 6.949, "b": 16.595, "c": 2.738}, "sites": [["V", "2a", 0, 0, 0], ["V", "4g", 0.1268, 0.4343, 0], ["V", "4g", 0.2348, 0.2091, 0], ["Ir", "4h", 0.0419, 0.3051, 0.5], ["Pt", "4h", 0.0785, 0.8572, 0.5], ["Pt", "4h", 0.2147, 0.5697, 0.5]], "relaxed_in": "r²SCAN", "starting_structure": "a calculated one from the Alexandria database"}, "values": {"mean_charges_e": {"V": 1.24, "Ir": -1.03, "Pt": -1.04}, "charges_of_unlike_sites_e": {"V1": 1.2, "V2": 1.2, "V3": 1.3, "Pt1": -0.88, "Pt2": -1.19}, "mean_basin_volumes_Å3": {"V": 9.4, "Ir": 17.6, "Pt": 19.0}}, "ground_state": {"method": "r²SCAN", "program": "our DFT code", "energy_above_hull_meV_per_atom": 54, "magnetic_order": "antiferromagnetic"}, "run_times": {"this_property": ["Our DFT code, r²SCAN single point with Bader charges (44 atoms, 180 k-points, spin-polarised): 4.8 min on 16 vCPUs (Intel Xeon)."]}}